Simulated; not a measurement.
{"property": "capture of carriers at a defect's level", "host": "Hf₀.₅Zr₀.₅O₂ in hafnia's polar orthorhombic form, with Hf and Zr in alternate (001) planes", "formula": "HfZrO4", "space_group": "Pc", "defect": "Si on a site of Hf next to Si on a site of Hf", "symbol": "Si_Hf–Si_Hf", "level": "(-1/-2)", "method": "Every value is calculated by DFT, and not measured, in our plane-wave PAW DFT code. Each is under its method's name: the screened hybrid HSE06; DD-r²SCAN, which is r²SCAN with a share of 1/ε∞ = 0.205 of unscreened exact exchange; the middle-range hybrid HISS; or plain r²SCAN, whose gap is too narrow. The cell has 144 sites, on r²SCAN's lattice, with one mean-value k-point and smooth cutoffs centred on 510 eV (HSE06 and HISS) and 540 eV (DD-r²SCAN and r²SCAN). Each charge's start came from a search of many sites, shapes and spins in r²SCAN and HSE06, on an earlier build. HSE06 relaxed those starts. To find two states that a downhill path joins, one charge's structure is then given the other charge and relaxed. Each method relaxed both states at those spins, and followed each along the line through the minima, with closed shells kept unpolarised. Lower electronic states were searched for at both minima's structures, and not at the other points. The points take a looser SCF tolerance than the default, which moved a test's energy by under 0.2 meV. Where the carrier leaves its orbital on the defect, the difference of the two curves is extended as a straight line. Levels have Kumagai and Oba's correction (Phys. Rev. B 89, 195205), and count from that method's own band edges. The ions beyond the cell are added, as a second vibration that a point charge displaces, to the relaxation energies, Huang–Rhys factors, light, barriers and cross-sections. Cross-sections follow Alkauskas, Yan and Van de Walle (Phys. Rev. B 90, 075202), on each method's anharmonic curves. All take HSE06's electron–phonon coupling with the bands within 26 meV of the edge, uncorrected for the cell's charge, and a point charge's Sommerfeld factor at HSE06's harmonic mean mass. That analysis is by our own code. There is no spin–orbit coupling, dispersion term, vibrational entropy or narrowing of the gap by vibrations.", "lab_check": {"result": "This kind missed most of the marks that were set before it was compared with measurements. Only its levels passed. The figures are HSE06's, mostly for Si, Ge and GaN, and no gate oxide or silicon nitride was checked.", "levels": "Passed in HSE06 and DD-r²SCAN, and missed in the other two. 55 of 57 were found, and missed by 0.13 eV on average (10% of the gap), and by up to 0.67. DD-r²SCAN's missed by 0.13, HISS's by 0.18 and r²SCAN's by 0.28. Differences within a host missed by 0.14 eV, which is 90% of their mean size, though those over 0.2 eV had the right sign in 93% of pairs. The only three in oxides (Ga₂O₃ and ZnO) were all about 0.4 eV too shallow (34 to 71% of their depth). HSE06's gaps of GaN and AlN are 8% too narrow, and the other hybrids' 5 to 16% too wide. Oxides' gaps may be further off.", "relaxation_energies": "Missed. 20 were too large by 0.17 eV on average (53% of the measured mean), as an offset and not a factor, and the other hybrids' were larger still. In GaN about 0.07 eV of that comes from how the measured ones are defined. Changes within a host were good to 28%, and those over 0.1 eV had the right sign in 96% of pairs. Ten phonon energies were 37% too low, largely as they leave out the ions beyond the cell.", "light": "Missed. All 16 energies were too low, by 0.45 eV on average (17%; DD-r²SCAN's missed by 12% and HISS's by 11%) and by up to 1.3 in ZnO, though changes over 0.2 eV within a host all had the right sign. Ten widths in GaN were within 11% on average, but their order was unreliable.", "cross_sections": "Missed badly. 30 of 44 got a value. The 16 that release under three times their relaxation energy were off by a median factor of 10, and by up to 10⁵. The other 14 were off by a median factor of about 6,000, and by up to 10¹⁰ or more, nearly all too low, as were all 7 at attractive centres.", "barriers": "Missed. The cross-sections' own had a value for only 11, which missed by 0.02 eV on average, or as much as their size. Of the 16 classical barriers on the curves, 8 were under 0.1 eV, and the rest were 0.12 to 2.3 eV. So a high barrier or a small cross-section here doesn't show that the real capture is slow."}, "known_error": "A random sample, of 69 levels of 25 defects, was repeated in HSE06 in a cell about twice as large, at one k-point. In gaps over 2 eV the levels moved by 0.3% of the gap on average, the relaxation energies by 1.5% of their mean and the barriers by 5% of theirs. In narrower gaps those were 1.3%, 7% and 27%, the last mostly in a few cases. Cross-sections typically moved under twofold, but at worst by over 10⁵ (in Ge). By the later, fuller set of those repeats, about one in nine distances between the minima, and one in seven Huang–Rhys factors, moved by 10% or more. Searching 26 crossings in all coordinates changed their barriers by about 20% of their mean, and lowered 5 by over 0.1 eV. In a small cell, VASP's HSE06 repeated 172 sums of the two relaxation energies to 0.3% of their mean in the wider gaps, and to 0.5% in the narrower. In one more it ended in another electronic state, and was 55% higher. A barrier that rests on an extended curve is rough. Searching 61 defects again, with three times the random moves, found a lower state at 7 of their 183 stable charges (4%).", "definitions": "Q is the mass-weighted distance along the straight line from the higher charge's minimum (x = 0) to the lower's (x = 1). A charge's relaxation energy is its energy at the other's structure above its own minimum. Its phonon energy is from the cell's curvature along Q about that minimum, and its Huang–Rhys factor counts the phonons in its relaxation. A barrier on the curves is the least classical energy at which the two states meet, with the carrier at its band's edge. Tunnelling or a crossing off the line can make a real activation energy far lower, and a repulsive centre's field adds to it. Marcus's is (released − λ)²/4λ, for the mean relaxation energy λ, where the two are within twofold. A capture is inverted if it releases more than the final charge's relaxation energy. Light's energies are vertical ones, between the level and that band's edge. They're given where they lie in the gap and both charges keep the carrier on the defect, and don't show that it glows. A width is at half height, for a Gaussian. It takes one vibration along the line for all those in the cell, and so is narrower than they would give wherever soft and stiff ones both take part. A cross-section is for direct capture by many phonons alone, into one final structure, and is the coefficient over √(3kT/m), with the density-of-states mass. It leaves out capture through excited or hydrogen-like states, other vibrations, Auger capture and light, so a real one can be far larger. The carrier is taken to be in its band, though many oxides trap holes by themselves. A host's atom between the sites, with an empty site beside it, has sometimes just swung aside by about 1 Å, with its bonds whole. A small v is a vacancy.", "notes_with_values_in_HSE06_unless_they_name_another_method": ["In this host HSE06 traps a hole with no defect, about 0.35 eV from its band's edge. So a defect binds one only by as much as its level is deeper than that.", "Some of these results are doubtful; see the notes after them."], "band_gap_eV": {"HSE06": 5.62, "DD-r²SCAN": 6.33, "HISS": 6.49, "r²SCAN": 4.47}, "level_above_valence_band_eV": {"HSE06": 5.31, "DD-r²SCAN": 5.67, "HISS": 6.05, "r²SCAN": 4.34}, "distance_between_the_minima_u½Å": {"HSE06": 4.9, "DD-r²SCAN": 3.41, "HISS": 3.24, "r²SCAN": 3.65}, "longest_move_of_an_atom_Å": {"HSE06": 0.31, "DD-r²SCAN": 0.26, "HISS": 0.24, "r²SCAN": 0.28}, "part_of_each_relaxation_energy_from_ions_beyond_the_cell_eV": 0.29, "states": [{"charge": -1, "net_spin_μB": 1, "structure_in_HSE06": "One Si lies 0.32 Å from a 7-fold site of Hf, with 5 O at 1.71 to 1.83 Å. One Si lies on a 7-fold site of Hf, with 4 O at 1.66 to 1.69 Å. Those two atoms are 4.00 Å apart. Of the host's other atoms, these have drawn together: Zr–O from 3.23 to 2.62 Å and Zr–O from 3.23 to 2.32 Å. Of the host's other atoms, these have drawn apart: Hf–O from 2.25 to 2.99 Å.", "relaxation_energy_eV": {"HSE06": 1.22, "DD-r²SCAN": 1.03, "HISS": 1.16, "r²SCAN": 0.84}, "phonon_energy_meV": {"HSE06": 22, "DD-r²SCAN": 27, "HISS": 28, "r²SCAN": 24}, "Huang_Rhys_factor": {"HSE06": 46.0, "DD-r²SCAN": 31.0, "HISS": 35.0, "r²SCAN": 27.0}}, {"charge": -2, "net_spin_μB": 0, "structure_in_HSE06": "One Si lies 0.31 Å from a 7-fold site of Hf, with 6 O at 1.75 to 2.04 Å. One Si lies on a 7-fold site of Hf, with 4 O at 1.65 to 1.68 Å. Those two atoms are 4.02 Å apart. Of the host's other atoms, these have drawn together: Zr–O from 3.23 to 2.41 Å, O–Hf from 3.28 to 2.56 Å and Zr–O from 3.23 to 2.26 Å. Of the host's other atoms, these have drawn apart: Hf–O from 2.25 to 2.96 Å.", "relaxation_is_a_rough_one_from_an_extended_curve_in": "HSE06, DD-r²SCAN, HISS and r²SCAN", "relaxation_energy_eV": {"HSE06": 1.22, "DD-r²SCAN": 1.02, "HISS": 1.05, "r²SCAN": 0.87}, "phonon_energy_meV": {"HSE06": 24, "DD-r²SCAN": 26, "HISS": 28, "r²SCAN": 23}, "Huang_Rhys_factor": {"HSE06": 42.0, "DD-r²SCAN": 31.0, "HISS": 31.0, "r²SCAN": 29.0}}], "electron_capture": {"reaction": "Si_Hf–Si_Hf(-1) + e⁻ → Si_Hf–Si_Hf(-2)", "centre": "repulsive", "energy_released_eV": {"HSE06": 0.31, "DD-r²SCAN": 0.66, "HISS": 0.45, "r²SCAN": 0.12}, "barrier_rests_on_an_extended_curve_in": "DD-r²SCAN and r²SCAN", "barrier_on_the_curves_eV": {"DD-r²SCAN": 0.04}, "Marcus's_barrier_eV": {"HSE06": 0.17, "DD-r²SCAN": 0.03, "HISS": 0.1, "r²SCAN": 0.16}, "absorbed_light_that_frees_the_carrier_eV": {"HSE06": 1.54, "DD-r²SCAN": 1.69, "HISS": 1.61, "r²SCAN": 0.96}, "direct_multiphonon_cross_section_at_300_K_cm²": {"HSE06": 8.8e-20, "DD-r²SCAN": 7.6e-17, "r²SCAN": 2.7e-19}, "its_range_among_the_hybrids_in_decades": 2.9, "in_HSE06": {"coupling_eV_per_u½Å": 0.024, "coupling_taken_at": "Si_Hf–Si_Hf(-2)", "Sommerfeld_factor_at_300_K": 0.015, "coefficient_at_300_K_cm³_per_s": 7.6e-13, "cross_section_cm²": {"150 K": 7.4e-23, "450 K": 1.5e-18}, "its_activation_energy_near_300_K_eV": 0.21}}, "hole_capture": {"reaction": "Si_Hf–Si_Hf(-2) + h⁺ → Si_Hf–Si_Hf(-1)", "centre": "attractive", "energy_released_eV": {"HSE06": 5.31, "DD-r²SCAN": 5.67, "HISS": 6.05, "r²SCAN": 4.34}, "barrier_rests_on_an_extended_curve_in": "HISS", "barrier_on_the_curves_eV": {"HSE06": "over 2.5", "DD-r²SCAN": "over 2.5", "HISS": "over 2.5", "r²SCAN": "over 2.5"}, "Marcus's_barrier_eV": {"HSE06": "over 2.5", "DD-r²SCAN": "over 2.5", "HISS": "over 2.5", "r²SCAN": "over 2.5"}, "emitted_light_eV": {"HSE06": 4.08, "DD-r²SCAN": 4.64, "HISS": 4.89, "r²SCAN": 3.5}, "its_width_at_0_K_eV": {"HSE06": 0.46, "DD-r²SCAN": 0.41, "r²SCAN": 0.42}, "doubts_on_the_cross_section": "In HSE06 the capture releases over three times its relaxation energy, where one vibration gives far too little, and other routes usually take over. An attractive centre often captures much faster through its hydrogen-like states.", "direct_multiphonon_cross_section_at_300_K_cm²": {"HSE06": "under 1e-24", "DD-r²SCAN": "under 1e-24", "r²SCAN": "under 1e-24"}, "in_HSE06": {"coupling_eV_per_u½Å": 0.012, "coupling_taken_at": "Si_Hf–Si_Hf(-2)", "Sommerfeld_factor_at_300_K": 18.0}}, "agreement_between_methods": {"the_level_lies": {"in the gap's upper half": "HSE06, DD-r²SCAN, HISS and r²SCAN"}, "the_lower_barrier_on_the_curves_is": {"the electron's": "HSE06, DD-r²SCAN, HISS and r²SCAN"}, "the_electron's_capture_is": {"not inverted": "HSE06, DD-r²SCAN, HISS and r²SCAN"}, "the_hole's_capture_is": {"inverted": "HSE06, DD-r²SCAN, HISS and r²SCAN"}, "range_of_λ_among_the_hybrids_as_percent_of_its_mean": 17}, "atoms_in_HSE06": {"orbital_that_takes_the_carrier": "By Löwdin's projections at x = 0.5 and one k-point, which can make like atoms differ, it has 34% on Zr3 (mostly d), 15% on Hf2 (mostly d), 13% on Zr1 (mostly d) and 10% on Zr2 (mostly d), and 8% on the half of the atoms that is furthest from the defect.", "bonds_and_near_distances_that_change_most_Å_from_-1_to_-2": ["O3–Hf1 2.932 → 2.560", "O10–Si1 2.348 → 2.041", "Zr3–O13 2.438 → 2.678", "O14–Hf3 2.367 → 2.130", "Zr3–O15 2.326 → 2.548", "Zr3–O16 2.623 → 2.406"], "columns": "atom | place at x = 0, in Å from the defect's middle | move to x = 1, in Å | moments at x = 0 and 1, in μB | Bader charges likewise", "nearest_atoms": ["Si1 | 1.46 1.36 0.03 | 0.06 -0.08 0.06 | 0.00 0.00 | 3.28 3.28", "Si2 | -1.46 -1.36 -0.03 | 0.00 -0.05 -0.07 | 0.01 0.00 | 3.29 3.29", "O1 | -0.79 -0.51 -1.29 | 0.01 -0.03 -0.04 | 0.00 0.00 | -1.53 -1.53", "O2 | -2.25 -2.65 -0.74 | -0.03 -0.01 -0.08 | 0.00 0.00 | -1.55 -1.55", "O3 | -0.57 -2.10 1.17 | 0.10 -0.20 -0.23 | 0.03 0.00 | -1.58 -1.58", "O4 | -2.44 -0.33 0.89 | 0.01 -0.08 -0.05 | 0.00 0.00 | -1.55 -1.57", "O5 | 0.49 2.55 -0.72 | 0.03 -0.06 0.04 | 0.00 0.00 | -1.54 -1.53", "O6 | 0.29 0.41 0.98 | -0.06 -0.03 0.03 | 0.00 0.00 | -1.48 -1.47", "O7 | 1.92 2.15 1.56 | -0.01 0.01 0.04 | 0.00 0.00 | -1.50 -1.49", "O8 | 1.81 0.14 -1.23 | 0.00 -0.02 -0.04 | 0.00 0.00 | -1.50 -1.49", "O9 | 2.99 2.09 -0.67 | 0.02 -0.02 0.01 | 0.00 0.00 | -1.47 -1.47", "O10 | 2.75 -0.24 1.18 | -0.08 0.14 -0.12 | 0.00 0.00 | -1.37 -1.43", "O11 | 0.33 -2.81 -1.33 | 0.00 -0.05 -0.13 | 0.00 0.00 | -1.33 -1.33", "O12 | -3.23 0.04 -1.55 | 0.00 0.00 -0.03 | 0.00 0.00 | -1.32 -1.32", "Zr1 | 1.07 -1.11 2.23 | -0.14 0.00 0.07 | 0.01 0.00 | 2.74 2.46", "Zr2 | -1.54 1.09 2.31 | 0.03 -0.13 0.01 | 0.01 0.00 | 2.74 2.60", "Zr3 | -1.50 -3.77 2.58 | 0.11 0.22 0.02 | 0.64 0.00 | 2.31 2.40", "O13 | -2.88 -5.35 3.81 | -0.03 -0.02 0.04 | 0.01 0.00 | -1.38 -1.37", "Hf1 | 1.31 -3.98 -0.07 | -0.05 0.08 0.03 | 0.00 0.00 | 2.77 2.77", "O14 | -0.24 0.07 3.56 | 0.12 0.18 0.17 | 0.01 0.00 | -1.39 -1.44", "O15 | -2.68 -5.26 1.25 | 0.00 -0.02 0.01 | 0.01 0.00 | -1.40 -1.39", "O16 | 0.31 -2.42 3.92 | 0.01 -0.05 -0.02 | 0.01 0.00 | -1.42 -1.44", "Hf2 | -1.28 -1.26 4.89 | 0.01 0.05 -0.06 | 0.08 0.00 | 2.73 2.54", "Hf3 | 1.35 1.10 4.97 | 0.03 0.00 0.02 | 0.00 0.00 | 2.77 2.76"]}, "curves_in_HSE06": {"columns": "x | Q in u½Å | the cell's energy in eV above its own minimum, of Si_Hf–Si_Hf(-1) | of Si_Hf–Si_Hf(-2). Brackets mark a point that the curve leaves out, as one charge's electrons are changing their state there or before it, and a dash one that wasn't obtained.", "points": ["-1.19 | -5.81 | 2.620 | –", "-0.90 | -4.39 | 1.417 | (2.238)", "-0.61 | -2.99 | 0.619 | (1.475)", "-0.35 | -1.70 | 0.188 | (1.045)", "0.00 | 0.00 | 0.000 | (0.789)", "0.25 | 1.23 | 0.078 | 0.600", "0.50 | 2.45 | 0.268 | 0.324", "0.75 | 3.68 | 0.536 | 0.094", "1.00 | 4.90 | 0.935 | 0.000", "1.32 | 6.45 | 1.765 | 0.193", "1.55 | 7.58 | 2.675 | 0.627", "1.79 | 8.78 | 3.981 | 1.427", "2.03 | 9.97 | 5.682 | 2.632"]}, "host_crystal": {"primitive_cell_Å": ["0.0000 5.0511 0.0000", "-0.0077 0.0000 5.0781", "5.2654 0.0000 -0.0080"], "supercell_matrix": [[-2, 1, -1], [1, -2, -1], [-1, -2, 1]], "nearest_image_Å": 12.5, "means_over_directions_in_r²SCAN": {"optical_permittivity": 4.88, "static_permittivity": 23.6, "mean_longitudinal_optical_phonon_meV": 83}, "masses_of_one_band_and_valley_in_HSE06": {"electron": {"density_of_states": 1.8, "harmonic_mean": 1.8}, "hole": {"density_of_states": 2.5, "harmonic_mean": 1.7}}}, "notes_on_the_results": {"notes_with_values_in_HSE06_unless_they_name_another_method": ["Si_Hf–Si_Hf(-1) is never the lowest charge (a negative U), by at least 0.41 eV: 0 and -2 are equal at 4.81 eV from the valence band's edge.", "This Si_Hf–Si_Hf(-2) lies 0.90 eV above the lowest that was found at that charge, and so is metastable. The level between the two charges' lowest states is at 4.40 eV from the valence band's edge.", "In HISS an atom ended over 0.25 Å from its start, so the values are for another structure than HSE06's.", "In HISS the curves leave out one or more points at or between the minima, from where the energy or slope breaks from their trend, so barriers beyond that are less sure."]}, "run_times": ["HSE06 relaxation and search for lower electronic states in our DFT code, 4 runs (144 atoms): 28 to 95 s each on one H100.", "HSE06 in our DFT code: both charges' relaxations, the points of both curves, and the searches for lower electronic states (144 atoms): 348 s on one H100.", "HSE06 relaxation of the perfect supercell, and band edges in the primitive cell, in our DFT code (144 atoms): 24 s on one H200.", "HSE06 electron–phonon couplings with the band edges in our DFT code (144 atoms): 83 s on one H100.", "DD-r²SCAN in our DFT code: both charges' relaxations, the points of both curves, and the searches for lower electronic states (144 atoms): 442 s on one H100.", "DD-r²SCAN relaxation of the perfect supercell, and band edges in the primitive cell, in our DFT code (144 atoms): 24 s on one H200.", "HISS in our DFT code: both charges' relaxations, the points of both curves, and the searches for lower electronic states (144 atoms): 481 s on one H100.", "HISS relaxation of the perfect supercell, and band edges in the primitive cell, in our DFT code (144 atoms): 34 s on one H200.", "r²SCAN in our DFT code: both charges' relaxations, the points of both curves, and the searches for lower electronic states (144 atoms): 1,778 s on 32 vCPUs (AMD EPYC 9755).", "r²SCAN relaxation of the perfect supercell, and band edges in the primitive cell, in our DFT code (144 atoms): 17 s on 32 vCPUs (AMD EPYC)."]}